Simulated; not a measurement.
{"formula": "La2CoRuO8", "space_group": "P-1", "property": "effective masses", "method": {"name": "r²SCAN+U without spin–orbit coupling or phonons, as the bare bands' conductivity masses, averaged over each edge's carriers at 300 K", "program": "The DFT code and BoltzTraP2 26.3.1"}, "notes": ["A carrier's mass is the harmonic mean over directions.", "The distance to the next band is the least at one k-point, among the states within 0.1 eV of the edge.", "The moments are held in their order, which a real crystal may have lost at 300 K. Another order, even of nearly the same energy, can halve or double a heavy mass.", "These masses can depend strongly on the U, and with the same U two codes differed by a quarter in one of our tests. Real carriers in such a crystal may hop as small polarons, which are left out.", "The remaining notes are on the crystal's structure and ground state.", "r²SCAN+U can choose the wrong magnetic order, or give one to a crystal that really has none."], "caution": "Some of these results are doubtful; see the notes after them.", "values": {"electron_mass_mₑ": 1.4, "electron_masses_by_direction_mₑ": {"at 5° from the normal to the bc plane": 0.67, "at 10° from [011]": 3.1, "at 27° from the normal to the ac plane": 3.8}, "electron_density_of_states_mass_mₑ": 1.8, "effective_density_of_conduction_states_at_300_K_per_cm3": 5.9e+19, "distance_to_the_next_conduction_band_of_its_spin_eV": 0.25, "hole_mass_mₑ": 3.3, "hole_masses_by_direction_mₑ": {"at 8° from [101]": 2.2, "at 26° from the normal to the bc plane": 3.1, "at 19° from b": 7.5}, "hole_density_of_states_mass_mₑ": 5.1, "effective_density_of_valence_states_at_300_K_per_cm3": 2.9e+20, "distance_to_the_next_valence_band_of_its_spin_eV": 0.11}, "structure": {"cell": {"a": 4.29, "b": 5.206, "c": 6.939, "alpha": 85.26, "beta": 87.86, "gamma": 84.57}, "sites": [["La", "2i", 0.2981, 0.4891, 0.7541], ["Co", "1a", 0, 0, 0], ["Ru", "1b", 0, 0, 0.5], ["O", "2i", 0.1971, 0.0078, 0.7566], ["O", "2i", 0.2062, 0.6817, 0.059], ["O", "2i", 0.1961, 0.2897, 0.3891], ["O", "2i", 0.3158, 0.7794, 0.4297]], "relaxed_in": "r²SCAN+U (U = 2.3 eV on Co)", "starting_structure": "a calculated one from the Alexandria database"}, "ground_state": {"method": "r²SCAN+U", "program": "dft", "energy_above_hull_meV_per_atom": 141, "magnetic_order": "antiferromagnetic"}, "notes_on_the_results": {"notes": ["The gap of these bands, 0.36 eV, is well under HSE06's, 1.15, but HSE06 can overstate the gaps of such compounds, so either may be the nearer.", "The real crystal may be a metal, without these band edges.", "The magnetic cell is twice as large as the crystal's primitive cell. That folds the bands, so the next band can be the same one, brought from another wavevector.", "The remaining notes are on the crystal's structure and ground state.", "The crystal has moments on Ru, which has no U, and in our tests on such compounds the gap in r²SCAN+U was typically a third of HSE06's.", "The ground state leaves out spin–orbit coupling, which is strong on Ru, and can change or remove the moments, and with them the order and any gap."], "on_the_method": {"known_error": "We have no test on magnets or on bands as narrow as its holes', whose masses depend strongly on the functional and the U, and whose real carriers often hop as small polarons."}}, "run_times": {"this_property": ["r²SCAN+U single point with band energies, 6 runs (24 atoms, 140 k-points, spin-polarised): from 26 s (bands at 1 k-point) to 95 s (bands at 320 k-points) on 16 vCPUs (AMD EPYC), summing to 6.2 min.", "BoltzTraP2, band interpolation and Boltzmann transport (24 atoms, 12 bands, 611 irreducible k-points): 10 s on 4 vCPUs (AMD EPYC).", "Together these used 99 vCPU-minutes."]}}